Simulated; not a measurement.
{"formula": "RbAcSeS", "space_group": "R3m", "property": "electric field gradients and quadrupole couplings", "method": {"name": "r²SCAN+rVV10", "program": "dft", "known_error": "In our tests on 74 crystals, 83 quadrupole couplings of various elements lay typically 10% from the measured ones, and within 25% four times in five, though small ones can be far off."}, "notes": ["The gradients are for atoms at rest. Vzz is the tensor's principal value of largest size. A coupling is the size of eQVzz/h, for the isotope's tabulated quadrupole moment Q (Stone, IAEA, INDC(NDS)-0833, 2021).", "We haven't compared a gradient at Ac with measurement, so the known error doesn't cover it.", "The values leave out spin–orbit coupling.", "The remaining notes are on the crystal's structure and ground state.", "The gap in r²SCAN+rVV10 is typically 20 to 30% too narrow, by our tests.", "With spin–orbit coupling a gap in r²SCAN+rVV10 is usually too narrow, so it needn't be nearer the real one than the gap without."], "values": {"sites": {"Rb": {"Vzz_1e21_V_per_m2": -2.55, "asymmetry": 0.0, "Vzz_axis": "along c", "isotope": "87Rb", "quadrupole_coupling_size_MHz": 8.25, "highest_NQR_line_MHz": 4.12}, "Ac": {"Vzz_1e21_V_per_m2": 12.6, "asymmetry": 0.0}, "Se": {"Vzz_1e21_V_per_m2": 0.71, "asymmetry": 0.0}, "S": {"Vzz_1e21_V_per_m2": 0.36, "asymmetry": 0.0, "isotope": "33S", "quadrupole_coupling_size_MHz": 0.604, "highest_NQR_line_MHz": 0.302}}}, "structure": {"cell": {"a": 4.463, "c": 23.977}, "sites": [["Rb", "3a", 0, 0, 0], ["Ac", "3a", 0, 0, 0.165], ["Se", "3a", 0, 0, 0.5716], ["S", "3a", 0, 0, 0.7668]], "relaxed_in": "r²SCAN+rVV10", "starting_structure": "a calculated one from the Alexandria database"}, "ground_state": {"method": "r²SCAN+rVV10", "program": "dft", "energy_above_hull_meV_per_atom": 40, "magnetic_order": "none"}, "run_times": {"this_property": ["r²SCAN+rVV10 single point with electric field gradients (4 atoms, 338 k-points): 11 s on 4 vCPUs (AMD EPYC)."]}}